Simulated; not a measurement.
{"formula": "RbCaMnBr5", "space_group": "C2/c", "property": "refractive index and optical absorption", "method": {"name": "r²SCAN+U+rVV10 by independent particles, moved to HSE06's gap, without excitons, local fields, phonons or spin–orbit coupling", "program": "dft", "known_error": "We have no test on magnets, and in our tests on 54 other crystals with direct gaps over 1.2 eV, it missed the refractive index measured below the gap by 3% on average."}, "notes": ["In a magnet one shift for all transitions is crude, and those within an ion's own shell, which colour many such crystals, are missing.", "The onsets share the error of HSE06's gap. We have no test on such salts of divalent manganese, and in our tests on ten ionic halides without moments, to which it gave 4 to 6 eV, HSE06 was 1.1 to 2.6 eV narrower than the measured band gap.", "The remaining notes are on the crystal's structure and ground state.", "In our tests on five chlorides and bromides, the gap in r²SCAN with a U was up to 1.5 eV too narrow.", "r²SCAN+U+rVV10 can choose the wrong magnetic order, or give one to a crystal that really has none."], "caution": "The crystal's structure or ground state is in some doubt; see the notes after the results.", "structure": {"cell": {"a": 9.366, "b": 12.659, "c": 10.177, "beta": 112.15}, "sites": [["Rb", "4e", 0, 0.3501, 0.25], ["Ca", "4a", 0, 0, 0], ["Mn", "4e", 0, 0.6838, 0.25], ["Br", "4e", 0, 0.0868, 0.25], ["Br", "8f", 0.1216, 0.2075, 0.6142], ["Br", "8f", 0.1821, 0.4303, 0.9465]], "relaxed_in": "r²SCAN+U+rVV10 (U = 1.7 eV on Mn)", "starting_structure": "a calculated one from the Alexandria database"}, "values": {"refractive_index_at_long_wavelengths": 1.72, "electronic_permittivity": 2.96, "refractive_index_at_589_nm": 1.75, "refractive_index_at_589_nm_by_polarisation": {"at 12° from a": 1.74, "along b": 1.75, "at 10° from c": 1.77}, "birefringence_at_long_wavelengths": 0.025, "birefringence_at_589_nm": 0.028, "abbe_number": 33, "onset_of_direct_absorption_at_1_per_μm_eV": 5.31, "onset_above_band_gap_eV": 0.09, "onset_of_direct_absorption_at_10_per_μm_eV": 5.62, "direct_absorption_at_589_nm_per_μm": 0, "efficiency_of_an_ideal_solar_cell_0.5_μm_thick_by_direct_absorption_percent": 0.0}, "ground_state": {"method": "r²SCAN+U+rVV10", "program": "dft", "energy_above_hull_meV_per_atom": 54, "magnetic_order": "antiferromagnetic", "kind_of_order_is_decided_in_this_method": false}, "notes_on_the_results": {"notes": ["Every transition is moved up by 0.67 eV, which makes the least direct gap 5.22 eV, as in HSE06. That is also its band gap.", "The transition across r²SCAN+U+rVV10's least direct gap is allowed: its Kane energy 2|p|²/m is 1.58 eV, as a mean over polarisations. Another strong transition lies only 0.15 eV higher, and isn't counted.", "Some polarisation reaches 1 per μm at 5.24 eV, and at 5.39 eV all of them do, a spread of 0.15 eV. The first polarisation lies nearly perpendicular to the bc plane and the last along b, 90° apart.", "Up to 12 eV, the mean ε₂, smoothed by 0.1 eV, has peaks of 2.4 at 6.3 eV, 3.4 at 7.5 eV, 4.6 at 8.4 eV and 3.7 at 9.6 eV.", "The remaining notes are on the crystal's structure and ground state.", "The magnetic order is undecided, since the lowest states are too close to rank with confidence.", "The gap depends on the order: in r²SCAN+U+rVV10 and on the same k-points, another state, with a net moment of 5.0 μB per formula unit, has a gap that is 0.26 eV narrower."]}, "run_times": {"this_property": ["HSE06 single point with band energies (32 atoms, 6 k-points, bands at 6 k-points, spin-polarised): 2.2 min on 32 vCPUs (Intel Xeon).", "r²SCAN+U+rVV10 single point with independent-particle optics (32 atoms, 48 k-points, 24-point k-mesh for the optics, 368 bands, k·p interpolation between the k-points, spin-polarised): 7.6 min on 16 vCPUs (Intel Xeon).", "r²SCAN+U+rVV10 single point with independent-particle optics (32 atoms, 48 k-points, 1 k-point for the optics, 141 empty bands, spin-polarised): 2.6 min on 16 vCPUs (Intel Xeon).", "Together these used 3.9 vCPU-hours."]}}